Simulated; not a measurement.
{"formula": "Ga4SnBi", "space_group": "F-43m", "property": "plasma frequency and Fermi velocity", "method": {"name": "r²SCAN", "program": "The DFT code and BoltzTraP2 26.3.1", "known_error": "In our tests on 28 metals, its plasma frequencies missed the measured ones by 13% in the median and were mostly too high, most of all in the magnets Fe and FeSn, at 1.7 and 2.6 times the measured."}, "notes": ["BoltzTraP2 interpolated the bands from 364 irreducible k-points. The sums over the Fermi surface are at 300 K, without spin–orbit coupling. The plasma frequency is Drude's, unscreened. All electrons are taken to have one mean free path λ, which isn't calculated. Correlations that make electrons heavier are left out.", "The remaining notes are on the crystal's structure and ground state.", "r²SCAN puts grey tin, the reference for Sn, about 0.1 eV per atom too far below white tin, the metal (against the real difference in Mehl et al., arXiv:2010.07168). So a metal's formation energy can be about 0.1 eV too high for each Sn atom, as our fit to measured intermetallics also finds, with a wide scatter. That changes its energy above the hull only where elemental Sn is a competing phase."], "values": {"plasma_frequency_eV": 9.79, "rms_fermi_velocity_1e5_m_per_s": 13.5, "resistivity_times_mean_free_path_1e-16_ohm_m2": 7.2}, "structure": {"cell": {"a": 8.082}, "sites": [["Ga", "16e", 0.6254, 0.6254, 0.6254], ["Sn", "4a", 0, 0, 0], ["Bi", "4c", 0.25, 0.25, 0.25]], "relaxed_in": "r²SCAN", "starting_structure": "a calculated one from the Alexandria database"}, "ground_state": {"method": "r²SCAN", "program": "dft", "energy_above_hull_meV_per_atom": 250, "magnetic_order": "none"}, "notes_on_the_results": {"notes": ["On their own k-mesh, these sums have 0.44 states per eV and atom at the Fermi level."]}, "run_times": {"this_property": ["r²SCAN single point with band energies, 3 runs (6 atoms, 7×7×7 k-mesh): from 8 s (bands at 29 k-points) to 23 s (bands at 145 k-points) on 4 vCPUs (AMD EPYC), summing to 47 s.", "r²SCAN single point with band energies, 4 runs (6 atoms, 7×7×7 k-mesh): from 10 s (bands at 364 k-points) to 13 s (bands at 320 k-points) on 16 vCPUs (AMD EPYC), summing to 49 s.", "BoltzTraP2, band interpolation and Boltzmann transport, 4 runs (6 atoms, 8 bands): from 13 s (72 irreducible k-points) to 16 s (364 irreducible k-points) on 4 vCPUs (AMD EPYC), summing to 58 s.", "Together these used 20 vCPU-minutes."]}}